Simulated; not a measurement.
{"formula": "Ni7Pd3", "space_group": "C2/m", "property": "relaxed structure and formation energy", "method": {"name": "r²SCAN", "program": "dft", "known_error": "On magnetic metals in our tests, it missed measured formation enthalpies by 0.08 eV per atom and volumes by 2% on average. Its competing phases and elements may have used one too. Put on one zero, their energies agreed within 0.13 meV per atom in nine of ten, but about one magnetic run in fifty ended in another state."}, "notes": ["A learned potential took the relaxation's first steps, and DFT finished it. No distortion of lower symmetry was looked for, except any that an order of spins or orbitals brings, so the crystal may be unstable against one.", "The hull is built from a list of measured and predicted phases of these elements, in the same method. Most of those were relaxed by a learned potential and then loosely by DFT, which in a few left the potential's cell as it was.", "In our tests the cohesive energies of 22 transition metals missed by 0.4 eV per atom on average, and a compound carries its elements' errors in proportion.", "The states at the Fermi level are averaged over about 0.1 eV.", "A label such as Ni1 counts that element's sites, in the structure's order.", "The formation energy is relative to ferromagnetic fcc Ni and fcc Pd (ferromagnetic in r²SCAN, unlike the real metal; the moments lower it by about 10 meV per atom).", "Our list of phases has no other structure of this formula, so none was compared.", "r²SCAN can give a metal moments that are too large, or that the real one lacks, and can choose the wrong order."], "values": {"formation_energy_eV_per_atom": 0.038, "energy_above_hull_meV_per_atom": 47, "cohesive_energy_eV_per_atom": 4.45, "band_gap_eV": 0.0, "states_at_fermi_level_per_eV_per_atom": 1.15, "unenhanced_sommerfeld_coefficient_mJ_per_K2_per_mol_of_atoms": 2.72, "density_g_per_cm3": 10.11, "volume_Å3_per_atom": 12.0, "magnetic_order": "ferromagnetic", "kind_of_order_is_decided_in_this_method": true, "net_moment_μB_per_formula_unit": 6.65, "dimensions_of_bonding": 3, "is_polar": false, "nearest_neighbours_Å": {"Ni–Pd": 2.52, "Ni–Ni": 2.53}, "neighbours": {"Ni1": "4 Pd (2 at 2.52 and 2 at 2.57 Å) and 8 Ni (4 at 2.55 and 4 at 2.58 Å) [cuboctahedron]", "Ni2": "5 Pd at 2.52 to 2.62 Å and 7 Ni at 2.54 to 2.61 Å [cuboctahedron]", "Ni3": "8 Ni at 2.53 to 2.58 Å and 4 Pd (2 at 2.54 and 2 at 2.57 Å) [cuboctahedron]", "Ni4": "7 Ni at 2.53 to 2.61 Å and 5 Pd (2 at 2.56, 2 at 2.57 and 1 at 2.66 Å) [cuboctahedron]", "Pd1": "12 Ni (6 at 2.56 and 6 at 2.57 Å) [cuboctahedron]", "Pd2": "10 Ni at 2.52 to 2.66 Å and 2 Pd at 2.67 Å [cuboctahedron]"}, "lowest_mixture_of_other_formulas": [{"formula": "Ni", "share_of_atoms": 0.6}, {"formula": "NiPd3", "space_group": "P4/mmm", "share_of_atoms": 0.4, "formation_energy_eV_per_atom": -0.023, "structure_is_by_analogy": true}], "energy_above_that_mixture_meV_per_atom": 47}, "structure": {"cell": {"a": 13.107, "b": 3.643, "c": 5.135, "beta": 101.85}, "sites": [["Ni", "2a", 0, 0, 0], ["Ni", "4i", 0.1998, 0, 0.5975], ["Ni", "4i", 0.3995, 0, 0.6951], ["Ni", "4i", 0.403, 0, 0.1975], ["Pd", "2c", 0, 0, 0.5], ["Pd", "4i", 0.1962, 0, 0.1059]], "relaxed_in": "r²SCAN", "before_relaxation": {"source": "a calculated one from the Alexandria database", "space_group": "C2/m", "cell": {"a": 13.248, "b": 3.663, "c": 5.211, "beta": 101.7}, "sites": [["Ni", "2a", 0, 0, 0], ["Ni", "4i", 0.2, 0, 0.5979], ["Ni", "4i", 0.4001, 0, 0.6957], ["Ni", "4i", 0.403, 0, 0.1976], ["Pd", "2c", 0, 0, 0.5], ["Pd", "4i", 0.1967, 0, 0.1065]]}}, "notes_on_the_results": {"notes": ["The relaxed crystal is itself among the listed phases, one from Alexandria."]}, "run_times": {"relaxation_and_ground_state": ["The learned potential PET-OMat, first guess at the structure, which DFT may not use (10 atoms): 11 s on 4 vCPUs (AMD EPYC).", "r²SCAN single point, 2 runs (10 atoms): 18 s (80 k-points, spin-polarised) and 24 s (405 k-points, light settings) on 4 vCPUs (AMD EPYC).", "r²SCAN single point, 25 runs (spin-polarised): from 14 s (10 atoms, 432 k-points, light settings) to 2.4 min (20 atoms, 270 k-points, light settings) on 16 vCPUs (AMD EPYC), summing to 20 min.", "r²SCAN relaxation, 5 runs (spin-polarised): from 30 s (10 atoms, 336 k-points, 5 steps) to 2.1 min (20 atoms, 378 k-points, 4 steps) on 16 vCPUs (AMD EPYC), summing to 6.3 min.", "r²SCAN single point, 16 runs (spin-polarised, light settings): from 40 s (10 atoms, 405 k-points) to 7.3 min (20 atoms, 216 k-points) on 16 vCPUs (AMD EPYC), summing to 62 min.", "r²SCAN single point, 3 runs (20 atoms, 196 k-points, spin-polarised, light settings): 6.2 to 7.0 min each on 32 vCPUs (AMD EPYC), summing to 19 min.", "r²SCAN single point, with its SCF unconverged, 3 runs (20 atoms, 196 k-points, spin-polarised, light settings): 3.9 to 4.4 min each on 16 vCPUs (AMD EPYC), summing to 12 min.", "r²SCAN single point with band energies, 2 runs (10 atoms, 768 k-points, bands at 264 k-points, spin-polarised): 48 to 69 s each on 16 vCPUs (AMD EPYC).", "Together these used 38 vCPU-hours."]}}